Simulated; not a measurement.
{"step": "Ru(acac)3* → Ru(acac)2* + acac*", "covered_by": "C2H5*, 7 in the cell, or 4.3 a nm²", "abbreviations": {"acac": "acetylacetonate, C5H7O2"}, "face": "RuAl(100)", "about": "Part of a network of reactions for the thermal atomic layer deposition of RuAl on itself. The slab was cut from the crystal at rev-vdW-DF2's lattice (a = 2.993 Å), and is 8.8 Å thick, with its lowest 57% of atoms held and Al outermost. In rev-vdW-DF2 it had the lowest surface energy of 8 endings of 5 low-index faces that aren't polar, each in its smallest cell, at chemical potentials midway between those of the film's equilibria with its two neighbouring solids. In rev-vdW-DF2's tests of this slab with Cl, CO and an adatom, a finer k-mesh than the energies' moved an energy of adsorption by up to 0.02 eV (0.9%), a wider cell (where the site was the same) by 0.02 eV (0.9%), and more held layers by 0.02 eV (1.2%), where the percentages are of those energies' mean size.", "method": "Plane-wave PAW DFT in our DFT code. rev-vdW-DF2 made the structures and vibrations, from starts that learned potentials proposed, and r²SCAN+rVV10, optB88-vdW and RPBE are single points on those structures. optB88-vdW is close kin to rev-vdW-DF2, so their agreement shows little. RPBE has no dispersion, so it binds large fragments too weakly, to the slab and to each other. A star marks what is adsorbed. Energies are electronic, with no zero-point energy unless they say so. PET-MAD ran with D3 dispersion. The slab is Al72Ru54, with its lowest 72 atoms held, in a cell of 1.61 nm² by 30 Å, with a dipole correction. Its k-mesh is 2×2 shifted for structures and 3×3 for energies, which are extrapolated from a Gaussian smearing of 0.2 eV. Each energy had a search for lower electronic states. rev-vdW-DF2's also tested for a magnet, and the other methods have spin only where it found one. In a bond or a structure the slab's atoms are marked (s) and the layer's (l), and z is from the slab's highest atom under the layer alone. Atoms count as bonded within 1.22 times the sum of their covalent radii plus 0.1 Å, and hollows of different stacking aren't told apart. Wavenumbers are with the slab held still, so by the reduced mass the stretch of a bond to one of its atoms is too low, by up to about half where that atom is much the lighter. The layer is held still too, so the stretch of a heavy atom's bond to one of its light atoms can be several times too low. The layer's copies are spectators, and whatever the equation names is added to them. Every structure has that same count, which stay whole on the slab but are arranged anew, and its energy is taken against the layer alone, as its own search arranged it, which needn't be the lowest way. What is added can squeeze the spectators into the rest of a small cell, which can cost more than on a wide face at this coverage. Only a metal atom that is added, bare or in a complex, may bond to spectators, and not if one of its ligands is their like. Any other bond to one counts as another species, and so as another step. Whether such a layer would form, or last at a process's temperature, isn't tested here. Each reactant and product is at its lowest found, in a cell of its own with the whole layer. But Ru(acac)3* was sought by landing the free molecule, so a lower form may lie behind a barrier. A path may pass through such a form, and the values still count from the given one.", "the_layer_alone_in_rev-vdW-DF2": {"copies_by_their_bonds": {"C to 1 Al": 7}}, "search": "The learned potential PET-MAD began 32 scans, tried tops in 80 further arrangements of the spectators, and refined the lowest. DFT tried 4 of its lowest paths, and a lower one may exist. Moves between sites, of the spectators too, are taken to be faster than the step.", "known_errors": ["Against 15 barriers of small molecules on Ru, Rh, Ir and NiAl, derived from measurements (three are those of functionals that match molecular beams, one of them RPBE), the mean absolute error was 0.41 eV (46% of the mean size) in rev-vdW-DF2, 0.50 (55%) in r²SCAN+rVV10, 0.35 (39%) in optB88-vdW and 0.16 (18%) in RPBE. On average rev-vdW-DF2 put the 7 from the gas 0.56 eV (77%) too low, the 5 splittings on the surface 0.29 eV (31%) too low and the 3 recombinations 0.28 eV (22%) too high. In rev-vdW-DF2, 29 differences between them of over 0.2 eV (0.87 on average) were 58% off, and 86% had the right sign. So rev-vdW-DF2 missed our pass mark (0.2 eV and 25%, with differences under 50% off and 85% right in sign). RPBE met it. Trends between faces are barely tested. No measured case had a halogen, a precursor or a large ligand, or was on Mo or a silicide.", "In all 26 whole reactions that were checked against tabulated enthalpies (of metal halides, carbonyls and RuO₄), all four methods put the way from the gaseous precursor to the film too far uphill, by a mean 1.6 to 1.9 eV a molecule (47% to 57% of the mean size). Their spread doesn't show this error, and how it's shared among the steps is unknown.", "That check is of clean faces. Among spectators only two values were checked, water's binding among O on Ru and CO's barrier to burning among O on Rh (with 0.44 of a layer, against the measured 0.5), and the mean absolute error was 0.18 eV (20% of the mean size) in rev-vdW-DF2, 0.33 (37%) in r²SCAN+rVV10, 0.18 (21%) in optB88-vdW and 0.27 (30%) in RPBE. These are too few for a pass.", "A lower arrangement may exist. A fragment that is no step's reactant has seldom had such a start.", "Of 161 random states and tops on covered faces, a search twice as long from another seed found one lower by over 0.1 eV for 29 (18%), by 1.12 eV at most, and only a higher one for 25. It found one for 1 of the 2 that had none.", "In 14 random cases with no spin in the narrower cells, VASP's r²SCAN+rVV10 gave the saddles' heights over their two ends within 0.008 eV of this program's on average (1.0% of their mean size), and 0.04 eV at worst."], "outcome": "On the lowest proposed path DFT couldn't converge this step's saddle, so the barrier is only an estimate, which may be too high or too low. The top is no stationary point: DFT relaxed it with its reacting coordinates held where PET-MAD's path was highest, and with springs on any other bond within the adsorbate that was about to part. Its distances from the slab were held too, as a first relaxation slid away from that point or was otherwise unsound. ", "in_rev-vdW-DF2": {"apart": {"Ru(acac)3*": "O to 1 Al (×4)"}, "at_the_top": {"bonds_to_the_slab_Å": {"C20–Al(s)": [2.49], "O21–Al(s)": [1.78], "C24–Al(s)": [2.07], "O29–Al(s)": [1.76], "O43–Al(s)": [1.85]}, "own_bonds_Å": {"C2–C6": 1.51, "Ru1–O7": 2.0, "C6–O7": 1.29, "C6–C8": 1.4, "C8–C10": 1.41, "C10–C11": 1.51, "Ru1–O15": 2.02, "C10–O15": 1.28, "C16–C20": 1.5, "C20–O21": 1.33, "C20–C22": 1.38, "C22–C24": 1.47, "C24–C25": 1.53, "C24–O29": 1.43, "C30–C34": 1.5, "Ru1–O35": 1.99, "C34–O35": 1.28, "C34–C36": 1.42, "C36–C38": 1.38, "C38–C39": 1.47, "Ru1–O43": 2.15, "C38–O43": 1.33}, "bader_charge_e": -2.69, "bader_charges_e": {"Ru1": 0.95, "C2": 0.01, "C6": 0.71, "O7": -1.06, "C8": -0.05, "C10": 0.75, "C11": 0.02, "O15": -1.05, "C16": 0.03, "C20": 0.5, "O21": -1.38, "C22": -0.14, "C24": -0.01, "C25": 0.03, "O29": -1.32, "C30": 0.02, "C34": 0.75, "O35": -1.03, "C36": -0.01, "C38": 0.64, "C39": -0.03, "O43": -1.32}, "work_function_eV": {"the_layer_alone": 4.21, "with_it": 3.43}, "wavenumbers_cm-1": "54i 43i 23 38 58 78 85 94 101 113 128 138 145 156 164 168 171 175 183 192 206 212 238 243 249 256 258 266 286 292 304 319 321 341 366 375 386 423 429 439 455 458 474 515 537 545 567 588 611 618 637 666 673 681 755 756 841 876 910 919 925 929 942 982 994 994 996 1000 1002 1003 1006 1010 1013 1018 1033 1056 1159 1165 1174 1216 1260 1264 1323 1336 1338 1340 1341 1348 1357 1368 1391 1394 1401 1408 1412 1419 1423 1425 1428 1432 1434 1443 1446 1456 1502 1519 1556 1557 2813 2915 2933 2937 2943 2945 2948 3002 3004 3004 3010 3027 3032 3043 3044 3049 3059 3069 3077 3092 3094", "to_the_nearest_spectators_Å": ["H23–H(l) 1.80", "H27–H(l) 1.83", "H19–H(l) 1.89"]}}, "notes": ["The clean face's top is no saddle.", "In RPBE the reactant lies above the free molecule at this structure, so barriers and rates from that state mean little there."], "run_times": ["a search for a fragment's layers with the learned potential PET-MAD (252 atoms): 12,454 s on 16 vCPUs (Intel Xeon).", "anneals by molecular dynamics, and relaxations with a learned potential, and not DFT (175 atoms): 81 s on one shared H100.", "relaxations with a learned potential, and not DFT (175 atoms): 2 s on one shared H100.", "rev-vdW-DF2 relaxation of a slab in our DFT code, 4 runs (175 atoms): 168 to 831 s each on 16 vCPUs (AMD EPYC, Intel Xeon).", "rev-vdW-DF2 single point on a slab in our DFT code, with a search for lower electronic states, 3 runs (175 atoms): 78 to 1,079 s each on 16 vCPUs (AMD EPYC, Intel Xeon).", "a search for a fragment's poses with the learned potential PET-MAD (169 atoms): 2,971 s on 16 vCPUs (AMD EPYC).", "a search for a step's saddles with the learned potential PET-MAD (169 atoms): 8,553 s on 16 vCPUs (AMD EPYC).", "a search with the learned potential PET-MAD, with no result as it ran out of memory, 2 runs: 1,998 to 2,839 s each on 16 vCPUs (AMD EPYC).", "a search for a fragment's poses among spectators with the learned potential PET-MAD (218 atoms): 1,126 s on 32 vCPUs (AMD EPYC).", "a search for a step's saddles with the learned potential PET-MAD (218 atoms): 4,626 s on 32 vCPUs (Intel Xeon).", "rev-vdW-DF2 search for a saddle and its ends in our DFT code, with the learned potential PET-MAD choosing the steps (218 atoms): 37,848 s on 16 vCPUs (Intel Xeon).", "r²SCAN+rVV10 single point on a slab in our DFT code, with a search for lower electronic states (175 atoms): 404 s on 16 vCPUs (Intel Xeon).", "optB88-vdW single point on a slab in our DFT code, with a search for lower electronic states (175 atoms): 159 s on 16 vCPUs (AMD EPYC).", "RPBE single point on a slab in our DFT code, with a search for lower electronic states (175 atoms): 93 s on 16 vCPUs (AMD EPYC).", "rev-vdW-DF2 relaxation of a held top in our DFT code, with the learned potential PET-MAD choosing the steps (218 atoms): 408 s on 16 vCPUs (AMD EPYC).", "rev-vdW-DF2 single point on a slab in our DFT code, with a search for lower electronic states (218 atoms): 269 s on 32 vCPUs (AMD EPYC).", "r²SCAN+rVV10 single point on a slab in our DFT code, with a search for lower electronic states (218 atoms): 159 s on 32 vCPUs (AMD EPYC).", "optB88-vdW single point on a slab in our DFT code, with a search for lower electronic states (218 atoms): 207 s on 32 vCPUs (Intel Xeon).", "RPBE single point on a slab in our DFT code, with a search for lower electronic states (218 atoms): 72 s on 32 vCPUs (Intel Xeon).", "rev-vdW-DF2 force constants of an adsorbate by finite differences in our DFT code, 8 runs (218 atoms): 987 to 2,977 s each on 16 vCPUs (AMD EPYC, Intel Xeon)."]}